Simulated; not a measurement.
{"formula": "Y4IrIn3", "space_group": "P4/mmm", "property": "magnetic ground state among collinear orders", "method": {"name": "r²SCAN", "program": "dft", "known_error": "On metals with no moment on V to Ni or in an f shell in our tests, it told rightly whether a magnet has a net moment or is an antiferromagnet in 4 of 7, gave moments to 7 of 18 that have no magnetic order, and made weak magnets' moments several times too large. Its competing phases and elements may have used any of our builds. Put on one zero, their energies agreed within 0.13 meV per atom in nine of ten, but about one magnetic run in fifty ended in another state."}, "notes": ["The moments are spins alone, and a site's is that within a sphere whose radius is about 0.4 of its atom's shortest bond.", "A label such as Y2 counts that element's sites, in the structure's order.", "The values with spin–orbit coupling rest on a further run, with no atom moved and the spins started along c. All the others leave it out."], "caution": "Some of these results are doubtful; see the notes after them.", "values": {"magnetic_order": "ferrimagnetic", "kind_of_order_is_decided_in_this_method": false, "net_moment_μB_per_formula_unit": 0.13, "magnetisation_T": 0.008, "site_moments_μB": {"Y2": [0.19, -0.19], "Ir": 0.14}, "spin_polarisation_at_fermi_level_percent": -4, "with_spin_orbit": {"sizes_of_spin_moments_μB": {"Y": {"from": 0.0, "to": 0.19}}}, "without_it_on_the_same_k_points": {"sizes_of_spin_moments_μB": {"Y": {"from": 0.01, "to": 0.18}}}, "list_of_orders": [{"order": "the ground state's order (spins opposed in all of the Y2–Y2 pairs at 4.42 Å and all at 12.32 Å)", "energy_meV_per_magnetic_atom": -0.6}, {"order": "spins opposed in all of the Y2–Y2 pairs at 4.42 Å and none at 12.32 Å", "energy_meV_per_magnetic_atom": -0.1}, {"order": "parallel spins", "energy_meV_per_magnetic_atom": 0}, {"order": "spins opposed in none of the Y2–Y2 pairs at 4.42 Å and all at 12.32 Å", "energy_meV_per_magnetic_atom": 0.2}]}, "structure": {"cell": {"a": 3.462, "c": 16.622}, "sites": [["Y", "2g", 0, 0, 0.1001], ["Y", "2g", 0, 0, 0.3679], ["Ir", "1c", 0.5, 0.5, 0], ["In", "1d", 0.5, 0.5, 0.5], ["In", "2h", 0.5, 0.5, 0.238]], "relaxed_in": "r²SCAN", "starting_structure": "a calculated one from the Alexandria database"}, "ground_state": {"method": "r²SCAN", "program": "dft", "energy_above_hull_meV_per_atom": 39}, "notes_on_the_results": {"notes": ["Another order lies about as low in the rougher runs, and the net moment is small, so the kind of order isn't decided.", "By their coarse meshes of k-points, the list's energies can be several meV off.", "The polarisation is averaged over about 0.1 eV, and is negative since it favours the minority spin.", "Spins are parallel out to 3.46 Å, and opposed in all of the Y2–Y2 pairs at 4.39 Å and in none of the Ir–Ir pairs at 4.90 Å. DFT often gives a metal weak moments that the real one lacks, so this one's may not be real.", "This is the lowest state found from 13 collinear starts. The list's distances and energies, per magnetic atom, are from rougher runs with fewer k-points, on the structure relaxed from parallel spins. With the two compared states relaxed and with the full k-points, this state lies 0.4 meV per magnetic atom below the state that parallel spins led to. The list leaves out the state without moments, which lies at +10.9. The atoms that count as magnetic here are half of the Y and all of the Ir."]}}